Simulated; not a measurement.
{"formula": "Pb2O(OH)I", "space_group": "C2/m", "property": "Seebeck coefficient against doping and temperature", "of": {"carriers": "holes"}, "method": {"name": "Boltzmann equation at a constant relaxation time, on r²SCAN's bands with spin–orbit coupling and without rVV10", "program": "The DFT code and BoltzTraP2 26.3.1", "known_error": "In our only tests with gaps over 1 eV in r²SCAN, on three oxides and TiCoSb, whose gaps reach 2.2 eV, it fell short of all 14 measured coefficients, typically by a third."}, "notes": ["BoltzTraP2 interpolated the bands from 227 k-points that symmetry leaves distinct, and misses further points near the edges by about 1 meV.", "Each mass is that of one parabolic band with as many holes and the same conductivity or Seebeck coefficient.", "While one sign of carrier conducts, the coefficient depends on how the relaxation time changes with energy, and not on its length. The second set of values has scattering in proportion to the density of states, which in doped crystals missed measurements by more, nearly always falling short, and sometimes had the wrong sign.", "The highest power factor is sought among the dopings of 10¹⁷ to 10²¹ per cm³ that give the coefficient the carriers' own sign, and leave the Fermi level within 0.5 eV of the gap.", "Doping only moves the Fermi level in the static crystal's bands, which is crude at 10²¹ per cm³. Phonon drag and polarons are left out, and whether the crystal can be so doped or so heated isn't calculated.", "The remaining notes are on the crystal's structure and ground state.", "The gap in r²SCAN+rVV10 is typically 20 to 30% too narrow, by our tests.", "With spin–orbit coupling a gap in r²SCAN+rVV10 is usually too narrow, so it needn't be nearer the real one than the gap without."], "caution": "Some of these results are doubtful; see the notes after them.", "structure": {"cell": {"a": 15.592, "b": 4.112, "c": 9.867, "beta": 109.09}, "sites": [["Pb", "4i", 0.1657, 0, 0.0479], ["Pb", "4i", 0.176, 0, 0.6501], ["O", "4i", 0.2429, 0, 0.3289], ["O", "4i", 0.2482, 0, 0.8898], ["H", "4i", 0.1839, 0, 0.3429], ["I", "4i", 0.0115, 0, 0.2737]], "relaxed_in": "r²SCAN+rVV10", "starting_structure": "a calculated one from the Materials Project"}, "values": {"net_doping_per_cm3": [1e+18, 1e+19, 1e+20, 1e+21], "seebeck_coefficient_microvolt_per_K": {"300 K": [640, 442, 245, 71], "600 K": [706, 508, 310, 118], "900 K": [742, 544, 346, 151]}, "seebeck_coefficient_with_scattering_by_density_of_states_microvolt_per_K": {"300 K": [619, 420, 225, 66], "600 K": [685, 487, 289, 96], "900 K": [717, 518, 320, 121]}, "seebeck_coefficient_by_axis_microvolt_per_K": {"best conducting": {"300 K": [643, 445, 248, 73], "600 K": [707, 508, 310, 115], "900 K": [739, 540, 342, 144]}, "second": {"300 K": [598, 399, 200, 31], "600 K": [687, 489, 295, 171], "900 K": [792, 594, 401, 243]}, "third": {"300 K": [636, 438, 241, 52], "600 K": [718, 520, 323, 148], "900 K": [783, 585, 388, 207]}}, "conductivity_over_relaxation_time_1e18_per_ohm_m_s": {"300 K": [0.024, 0.24, 2.4, 22], "600 K": [0.022, 0.22, 2.2, 20], "900 K": [0.019, 0.19, 1.9, 17]}, "conductivity_over_relaxation_time_by_axis_1e18_per_ohm_m_s": {"best conducting": {"300 K": [0.066, 0.66, 6.5, 63], "600 K": [0.061, 0.61, 6.1, 56], "900 K": [0.053, 0.53, 5.3, 47]}, "second": {"300 K": [0.0044, 0.044, 0.41, 1.9], "600 K": [0.003, 0.03, 0.28, 2.2], "900 K": [0.0028, 0.028, 0.27, 2.7]}, "third": {"300 K": [0.0017, 0.017, 0.17, 1.4], "600 K": [0.0016, 0.016, 0.16, 1.4], "900 K": [0.0016, 0.016, 0.16, 1.5]}}, "fermi_level_below_the_valence_band_top_eV": {"300 K": [-0.14, -0.08, -0.01, 0.1], "600 K": [-0.32, -0.2, -0.08, 0.09], "900 K": [-0.52, -0.34, -0.16, 0.06]}, "conductivity_mass_in_electron_masses": {"300 K": [1.2, 1.2, 1.2, 1.3], "600 K": [1.3, 1.3, 1.3, 1.4], "900 K": [1.5, 1.5, 1.5, 1.6]}, "seebeck_mass_in_electron_masses": {"300 K": [3.1, 3.1, 3.0, 2.5], "600 K": [2.6, 2.6, 2.6, 2.2], "900 K": [2.3, 2.3, 2.3, 2.0]}, "highest_power_factor_over_relaxation_time_1e10_W_per_m_K2_s": {"300 K": 17, "600 K": 32, "900 K": 40}, "doping_at_that_power_factor_per_cm3": {"300 K": 3e+20, "600 K": 5e+20, "900 K": 7e+20}, "seebeck_coefficient_at_that_power_factor_microvolt_per_K": {"300 K": 161, "600 K": 174, "900 K": 182}, "gap_of_these_bands_eV": 1.99}, "ground_state": {"method": "r²SCAN+rVV10", "program": "dft", "energy_above_hull_meV_per_atom": 116, "magnetic_order": "none"}, "notes_on_the_results": {"notes": ["The bands have a gap of 1.99 eV, against a gap of 2.33 eV without spin–orbit coupling.", "Within 0.3 eV of their top, the valence bands have maxima at Γ (one valley), at the zone-boundary point k = (1, 0, −0.5) (one valley, 0.04 eV lower) and at the zone-boundary point k = (0.5, 0.5, 0) (2 valleys, 0.23 eV lower). Here k is in the reciprocal axes of the conventional cell. Valleys with a barrier of under 15 meV between them count as one.", "The values without an axis are for grains of all orientations side by side. In so low a symmetry the axes are the conductivity's principal ones, which are found anew at each doping and temperature. It can conduct under 5% as well along the second and along the third as it does at best, so the coefficient there is of little use.", "The remaining notes are on the crystal's structure and ground state.", "Started from a learned potential's guess instead, DFT relaxes the crystal into another form, with space group C2/m and 25.16 Å³ per atom, which is 6 meV per atom lower, and which the energy above the hull doesn't count."]}, "run_times": {"this_property": ["r²SCAN single point, 2 runs (12 atoms): 9 s (36 k-points) and 18 s (135 k-points) on 4 vCPUs (AMD EPYC).", "r²SCAN single point with band energies (12 atoms, 36 k-points, bands at 86 k-points): 14 s on 16 vCPUs (AMD EPYC).", "r²SCAN single point with band energies (12 atoms, 36 k-points, bands at 38 k-points): 14 s on 4 vCPUs (AMD EPYC).", "r²SCAN+SOC single point with band energies, 3 runs (12 atoms, 36 k-points): from 12 s (bands at 40 k-points) to 39 s (bands at 146 k-points) on 16 vCPUs (AMD EPYC), summing to 68 s.", "BoltzTraP2, band interpolation and Boltzmann transport (12 atoms, 9 bands, 227 irreducible k-points): 5 s on 4 vCPUs (AMD EPYC).", "BoltzTraP2, band interpolation and search for valleys (12 atoms, 9 bands, 227 irreducible k-points): 3 s on 4 vCPUs (AMD EPYC).", "Together these used 25 vCPU-minutes."]}}